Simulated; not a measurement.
{"formula": "CuFe5O8", "space_group": "F-43m", "property": "infrared spectrum", "method": {"name": "PBEsol+U (U = 7 eV on Cu and 3.5 eV on Fe), from the harmonic vibrations at Γ and the Born charges", "program": "dft", "known_error": "In our tests of r²SCAN on 200 measured infrared and Raman lines of 41 crystals, half of the frequencies were within 1.6% and nine in ten within 7%, soft ones worst, but no intensity was compared with a measurement; none of those tests was on a magnet or was in PBEsol+U."}, "notes": ["By symmetry, the optical modes are 3A1 + 3E, seen in Raman spectra alone; 7T2, seen in both Raman and infrared spectra; and 3T1, seen in neither.", "Only a few kinds of bond are examined in naming a mode's motion, so it may also stretch others.", "The lines are at their harmonic, transverse frequencies. Stability away from Γ wasn't calculated. Intensities are areas, averaged over directions and for a mole of the formula as it's written. A relative one has the largest as 100, and is null where symmetry forbids the line. Only the main shares of the kinetic energy are given.", "The remaining notes are on the crystal's structure and ground state.", "r²SCAN binds monovalent Cu in oxides too weakly against divalent Cu and the metal, by about 0.1 eV for each Cu atom in our test against measurement. So it makes Cu₂O unstable against CuO and Cu, though the real one is stable.", "r²SCAN+U can choose the wrong magnetic order, or give one to a crystal that really has none."], "caution": "Some of these results are doubtful; see the notes after them.", "structure": {"cell": {"a": 8.433}, "sites": [["Cu", "4a", 0, 0, 0], ["Fe", "4c", 0.25, 0.25, 0.25], ["Fe", "16e", 0.6276, 0.6276, 0.6276], ["O", "16e", 0.3813, 0.3813, 0.3813], ["O", "16e", 0.8644, 0.8644, 0.8644]], "relaxed_in": "r²SCAN+U (U = 2.5 eV on Fe)", "starting_structure": "a calculated one from the Alexandria database"}, "values": {"infrared_active_lines": 7, "strongest_line_cm-1": 315, "its_intensity_km_per_mol": 4765, "total_intensity_km_per_mol": 11506, "highest_polar_longitudinal_frequency_cm-1": 589, "lines": [{"frequency_cm-1": 99, "symmetry": "T1", "relative_intensity": null, "raman_active": false, "kinetic_energy": "Fe 90%"}, {"frequency_cm-1": 141, "symmetry": "T2", "relative_intensity": 0, "raman_active": true, "kinetic_energy": "Cu 79%"}, {"frequency_cm-1": 193, "symmetry": "T2", "relative_intensity": 6, "raman_active": true, "kinetic_energy": "Fe 86%"}, {"frequency_cm-1": 197, "symmetry": "E", "relative_intensity": null, "raman_active": true, "kinetic_energy": "Fe 96%"}, {"frequency_cm-1": 306, "symmetry": "T1", "relative_intensity": null, "raman_active": false, "kinetic_energy": "O 100%"}, {"frequency_cm-1": 315, "symmetry": "T2", "relative_intensity": 100, "raman_active": true, "kinetic_energy": "Fe 58%, O 40%"}, {"frequency_cm-1": 327, "symmetry": "T2", "relative_intensity": 68, "raman_active": true, "kinetic_energy": "Fe 49%, O 48%"}, {"frequency_cm-1": 339, "symmetry": "E", "relative_intensity": null, "raman_active": true, "kinetic_energy": "O 98%"}, {"frequency_cm-1": 359, "symmetry": "T1", "relative_intensity": null, "raman_active": false, "kinetic_energy": "O 90%", "motion": "stretches Fe–O"}, {"frequency_cm-1": 400, "symmetry": "A1", "relative_intensity": null, "raman_active": true, "kinetic_energy": "Fe 95%"}, {"frequency_cm-1": 451, "symmetry": "T2", "relative_intensity": 2, "raman_active": true, "kinetic_energy": "O 84%, Fe 16%", "motion": "stretches Fe–O"}, {"frequency_cm-1": 457, "symmetry": "E", "relative_intensity": null, "raman_active": true, "kinetic_energy": "O 99%", "motion": "stretches Fe–O"}, {"frequency_cm-1": 502, "symmetry": "T2", "relative_intensity": 64, "raman_active": true, "kinetic_energy": "O 87%", "motion": "stretches Fe–O"}, {"frequency_cm-1": 552, "symmetry": "T2", "relative_intensity": 2, "raman_active": true, "kinetic_energy": "O 95%", "motion": "stretches Fe–O"}, {"frequency_cm-1": 616, "symmetry": "A1", "relative_intensity": null, "raman_active": true, "kinetic_energy": "O 97%", "motion": "stretches Fe–O"}, {"frequency_cm-1": 629, "symmetry": "A1", "relative_intensity": null, "raman_active": true, "kinetic_energy": "O 98%", "motion": "stretches Fe–O and Cu–O"}]}, "ground_state": {"method": "r²SCAN+U", "program": "dft", "energy_above_hull_meV_per_atom": 56, "magnetic_order": "ferrimagnetic"}, "notes_on_the_results": {"notes": ["In r²SCAN+U the gap is under 0.3 eV, so the crystal was relaxed again in PBEsol+U, with a U of 7 eV on Cu and 3.5 eV on Fe. These results are for that crystal, and the structure that is given is the one from which it began. The new cell is 0.3% larger, and its gap on the k-mesh is 0.65 eV.", "The Born charges, as means over directions and each element's atoms, are 1.00 for Cu, 3.50 for Fe and −2.31 for O. A line's dipole needn't follow from the mean Born charges, since their principal values run from 2.94 to 4.71 for Fe and from −3.22 to −1.85 for O. A flat surface's strongest phonon polariton, at which the permittivity is −1, lies at 577 cm⁻¹, and most of its motion is that of lines of higher frequency than the one at 315 cm⁻¹.", "The remaining notes are on the crystal's structure and ground state.", "Learned potentials relaxed some other structures of this formula and put them higher, and DFT didn't calculate them, so one may still be lower.", "The crystal has moments on Cu, which has no U, and in our tests on such compounds so narrow a gap in r²SCAN+U was typically a seventh of HSE06's."]}, "run_times": {"this_property": ["PBEsol+U single point, 3 runs (14 atoms, spin-polarised): from 9 s (4×4×4 k-mesh) to 31 s (8×8×8 k-mesh) on 4 vCPUs (Intel Xeon), summing to 51 s.", "PBEsol+U relaxation (14 atoms, 5×5×5 k-mesh, spin-polarised, 6 steps): 27 s on 4 vCPUs (Intel Xeon).", "PBEsol+U single point with band energies, 2 runs (14 atoms, 7×7×7 k-mesh, spin-polarised): 11 s (bands at 9 k-points) and 44 s (bands at 49 k-points) on 4 vCPUs (Intel Xeon).", "PBEsol+U DFPT Γ-point phonons, permittivity and Born charges with their ground state (14 atoms, 6×6×6 k-mesh, further k-points of its own for the field's response, spin-polarised): 1.7 min on 16 vCPUs (Intel Xeon).", "Together these used 36 vCPU-minutes."]}}